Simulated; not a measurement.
{"formula": "NaBa4Al2B8O18Cl3", "space_group": "P4_2nm", "property": "band gap under pressure", "method": {"name": "r²SCAN, from cells of slightly less and more volume with the shape and atoms relaxed, at 0 K", "program": "dft", "known_error": "In our tests of r²SCAN on nine mostly stiff crystals without moments, the gap's dE/d ln V was on average 1.0 eV from the measured one and its dE/dP 7 meV per GPa, though a soft crystal's error per GPa can be many times that."}, "notes": ["The remaining notes are on the crystal's structure and ground state.", "The gap in r²SCAN is typically 20 to 30% too narrow, by our tests."], "structure": {"cell": {"a": 12.113, "c": 6.845}, "sites": [["Na", "2a", 0, 0, 0.0013], ["Ba", "8d", 0.0196, 0.2787, 0.3283], ["Al", "4c", 0.2053, 0.2053, 0.8214], ["B", "4c", 0.2701, 0.2701, 0.1941], ["B", "4c", 0.3189, 0.3189, 0.5262], ["B", "8d", 0.0312, 0.768, 0.7897], ["O", "4c", 0.2008, 0.2008, 0.0779], ["O", "4c", 0.2497, 0.2497, 0.4027], ["O", "4c", 0.3013, 0.3013, 0.7303], ["O", "8d", 0.0598, 0.801, 0.9764], ["O", "8d", 0.0749, 0.2406, 0.731], ["O", "8d", 0.1116, 0.7463, 0.6534], ["Cl", "2a", 0, 0, 0.3895], ["Cl", "4b", 0, 0.5, 0.06]], "relaxed_in": "r²SCAN", "starting_structure": "a measured one from the Crystallography Open Database"}, "values": {"gap_slope_with_pressure_meV_per_GPa": 50.2, "gap_slope_with_log_volume_eV": -3.16, "least_direct_gap_slope_with_log_volume_eV": -3.16, "hydrostatic_bulk_modulus_GPa": 63.0}, "ground_state": {"method": "r²SCAN", "program": "dft", "energy_above_hull_meV_per_atom": 0, "band_gap_eV": 5.29, "magnetic_order": "none"}, "notes_on_the_results": {"notes": ["With 2% less and more volume (steps of 0.02 in ln V), and the shape and atoms relaxed, the pressure changes by +1.32 and −1.20 GPa, which is a bulk modulus of 63.0 GPa. Each 1% of volume changes a by 0.35% and c by 0.30%.", "The r²SCAN gap changes by +64 meV when squeezed and by −62 meV when stretched, so dE/d ln V is −3.16 eV and dE/dP is 50.2 meV per GPa.", "The gap stays direct, so the least direct gap has nearly the same slope."]}, "run_times": {"this_property": ["r²SCAN relaxation in a fixed cell, 5 runs (72 atoms, 54 k-points): from 35 s (2 steps) to 90 s (5 steps) on 16 vCPUs (AMD EPYC), summing to 5.5 min.", "r²SCAN single point with band energies, 3 runs (72 atoms, bands at 15 k-points): from 22 s to 25 s (both of those: 12 k-points) on 16 vCPUs (AMD EPYC), summing to 70 s.", "Together these used 1.8 vCPU-hours."]}}